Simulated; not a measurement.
{"formula": "CuAlS2", "space_group": "I-42d", "property": "point defect", "of": {"defect": "Cu on Al's site"}, "method": {"name": "r²SCAN supercell at one k-point, searched from several starting structures in PBEsol, corrected for its size, and set against HSE06's band edges", "program": "VASP 6.6.1, with our DFT code for the band edges and the permittivity, and pydefect 0.10.1 for the correction", "known_error": "This sort of defect wasn't checked systematically, but donors' levels deeper than 0.1 eV were 0.4 eV from measured ones on average, and anion vacancies' 0.6 eV; formation energies were 0.5 eV off for Schottky and Frenkel pairs, nearly all in halides, and a like calculation of neutral oxygen vacancies was 0.8 eV off."}, "notes": ["Charges from +2 to −4 were calculated, in a supercell of 48 atoms whose images lie 9.9 Å apart. There, at one mean-value k-point, away from Γ, VASP relaxed 22 defect structures with PBEsol, and then, with r²SCAN, the best at each charge that the defect held. A relaxation stops, often at its first step in the second functional, once it is predicted to gain under 4 meV more in the first or 8 meV in the second, and that gain is counted. One that runs out of steps may have up to 50 meV left. The size correction (after Kumagai and Oba) uses a static permittivity of 7.8 to 8.1 by axis.", "Where Cu has a partly filled d or f shell, its levels are less sure, since r²SCAN misplaces such a shell.", "Each charge's spin was chosen in PBEsol, at a k-point that splits degenerate levels, so a higher one may be the true one. Only the nearest neighbours are listed, so longer bonds may be left out. HSE06 often makes so wide a gap too narrow, by a few tenths of an eV or, in the widest, by over 2 eV, so levels may lie further from one edge or both than is given, and one just inside the true gap may be missed. The edges' error also passes into the formation energies of charged states, and of those with a shallow or localised carrier.", "The remaining notes are on the crystal's structure and ground state.", "r²SCAN puts Cu's and Ag's filled d levels too high, so such a compound's gap is typically 0.6 to 1.1 eV too narrow, and can close."], "caution": "Some of these results are doubtful; see the notes after them.", "values": {"host_band_gap_eV": 3.16, "stable_charges": null, "transition_levels": [{"charges": "0/-1", "above_valence_band_eV": null, "below_conduction_band_eV": null}, {"charges": "-1/-2", "above_valence_band_eV": null, "below_conduction_band_eV": null}], "formation_energy_with_fermi_level_at_valence_band_top_eV": {"0": null, "-1": null, "-2": 3.19}, "formation_energy_with_fermi_level_in_mid_gap_eV": null, "growth_for_these_energies": {"favours_the_defect": "most", "chemical_potentials_from_elements_at_0_K_eV": {"Cu": -0.1, "Al": -2.75}, "in_equilibrium_with": ["solid Cu₃AlS₄ from our own calculations"]}, "opposite_growth": {"chemical_potentials_from_elements_at_0_K_eV": {"Cu": 0.0, "Al": -0.95}, "in_equilibrium_with": ["elemental Cu", "solid CuAl₅S₈ from the Materials Project"], "adds_to_formation_energy_eV": 1.71}, "unpaired_electrons": {"0": 2, "-1": 1, "-2": 0}}, "structure": {"cell": {"a": 5.294, "c": 10.478}, "sites": [["Cu", "4a", 0, 0, 0], ["Al", "4b", 0, 0, 0.5], ["S", "8d", 0.2568, 0.25, 0.125]], "relaxed_in": "r²SCAN", "starting_structure": "a measured one from the Crystallography Open Database"}, "ground_state": {"method": "r²SCAN", "program": "our DFT code", "energy_above_hull_meV_per_atom": 0, "magnetic_order": "none"}, "notes_on_the_results": {"notes": ["Aligned by the mean electrostatic potential, HSE06's valence-band top lies 0.82 eV below r²SCAN's, and its conduction-band bottom 0.04 eV above r²SCAN's, whose gap is 2.29 eV with the supercell's settings. Unless it is said below, a deep level stays put while those edges move, so its depth changes by that edge's shift.", "It isn't clear whether one of its orbitals shifts with a band edge from r²SCAN to HSE06, which leaves its donor level (between 2.60 and 3.16 eV below the conduction-band bottom) unsettled.", "At a charge of −2, it has 4 S at 2.29 Å, where Al had 4 S at 2.26 Å. At a charge of −1, with one unpaired electron, it has 4 S at 2.29 Å, where Al had 4 S at 2.26 Å. At a charge of 0, with two unpaired electrons, it has 4 S at 2.28 Å, where Al had 4 S at 2.26 Å.", "The following capture's numbers are only for information, and aren't settled, since the energy of one of its two charges isn't. At a charge of −2 the defect can capture a hole from the valence-band top, which frees 1.86 eV. The atoms then move, by 0.7 amu^½ Å in mass-weighted distance, and give 0.11 eV to phonons, so the emission peaks at 1.75 eV. Of that relaxation, 0.07 eV is the correction for the cell's size, mostly for the ions' polarisation beyond it. The motion and its forces are only those within the cell. They relax too little within the cell for the phonons' energy to be told from noise, but by a classical estimate the band is 0.17 eV wide at half its height at 300 K. As it came, that energy is 48 meV, for a Huang–Rhys factor of 2.2, which is only for information. The two states' parabolas cross 7.3 eV up, which is the classical barrier to capture without light. Any error in HSE06's gap passes into these energies. With so little relaxation the barrier can't be told from noise either. In our tests in GaN, this method's emission peaks were 0.15 to 0.9 eV too low.", "This method gives each carrier all of its band edge's move from r²SCAN to HSE06, or none of it, though a carrier may really take a part. Carriers that several atoms near the defect share are given none, which may leave the calculated state too low at a charge of +1, 0 and −1. Carriers in a wide orbital are given all of it, which raises the calculated state by 3.3 eV at a charge of +2 and 1.6 eV at +1, and may be too much. So the energy at a charge of +2, +1, 0 or −1 turns on that, and isn't settled. That leaves the list of stable charges, the formation energy in mid-gap and the levels (0/−1) and (−1/−2) unsettled.", "These numbers aren't settled, and are only for information. The charges that came out stable are 0, −1 and −2. With the Fermi level at the valence-band top, the formation energy came out at 2.72 eV at a charge of +2, 1.25 eV at +1, 0.17 eV at 0 and 1.34 eV at −1. Counted from the valence-band top, the runs put the level (0/−1) at 1.17 eV and the level (−1/−2) at 1.85 eV. In mid-gap the formation energy came out at −0.24 eV.", "With the Fermi level near enough to the conduction-band bottom its energy is below zero, so it would form until it had pushed the Fermi level back.", "At one or more charges, the potentials at the distant atoms, on which the correction for the supercell's size is aligned, disagree among themselves. So that correction is unusually uncertain there, and the values that it's likeliest to spoil aren't given."]}, "run_times": {"this_property": ["Our DFT code, r²SCAN single point (8 atoms, 75 k-points): 2 s on 4 vCPUs (AMD EPYC).", "Our DFT code, HSE06 single point with band energies (8 atoms, 75 k-points, bands at 2 k-points): 17 s on 16 vCPUs (AMD EPYC).", "Our DFT code, r²SCAN single point with band energies (8 atoms, 147 k-points, bands at 4 k-points): 3 s on 4 vCPUs (AMD EPYC).", "Our DFT code, r²SCAN DFPT Γ-point phonons, permittivity and Born charges with their ground state (8 atoms, 5×5×5 k-mesh, 6×6×6 k-mesh for the field's response in a reduced basis): 66 s on 16 vCPUs (AMD EPYC).", "pydefect, finite-size charge corrections, 32 runs: 2 to 3 s each on 4 vCPUs, summing to 67 s.", "Its runs, timed or not, include those on the perfect crystal, and any on an element, but not those behind its hull of competing phases."]}}